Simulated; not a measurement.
{"formula": "RbPbPdF6", "space_group": "Imma", "property": "magnetic ground state among collinear orders", "method": {"name": "r²SCAN", "program": "dft", "known_error": "On insulators without a U in our tests, it told rightly whether a magnet has a net moment or is an antiferromagnet in 124 of 135, missed measured ordered moments by 0.4 μB on average, and gave an order to 9 of 22 that really have none. Its competing phases and elements may have used any of our builds. Put on one zero, their energies agreed within 0.13 meV per atom in nine of ten, but about one magnetic run in fifty ended in another state."}, "notes": ["The moments are spins alone, and a site's is that within a sphere whose radius is about 0.4 of its atom's shortest bond.", "The values with spin–orbit coupling rest on a further run, with no atom moved and the spins started along c. All the others leave it out."], "caution": "Some of these results are doubtful; see the notes after them.", "structure": {"cell": {"a": 7.856, "b": 8, "c": 10.213}, "sites": [["Rb", "4e", 0, 0.25, 0.6605], ["Pb", "4c", 0.25, 0.25, 0.25], ["Pd", "4a", 0, 0, 0], ["F", "4e", 0, 0.25, 0.0755], ["F", "4e", 0, 0.25, 0.3844], ["F", "16j", 0.1753, 0.0361, 0.8667]], "relaxed_in": "r²SCAN", "starting_structure": "a calculated one from the Alexandria database"}, "values": {"magnetic_order": "antiferromagnetic", "kind_of_order_is_decided_in_this_method": true, "net_moment_μB_per_formula_unit": 0.0, "site_moments_μB": {"Pd": [0.56, -0.56]}, "with_spin_orbit": {"sizes_of_spin_moments_μB": {"Pd": 0.55}}, "without_it_on_the_same_k_points": {"sizes_of_spin_moments_μB": {"Pd": 0.55}}, "list_of_orders_from_another_structure_or_filling": [{"order": "the ground state's order (spins opposed in all of the Pd–Pd pairs at 4.03 Å and none at 6.42 Å)", "energy_meV_per_magnetic_atom": -117}, {"order": "spins opposed in all of the Pd–Pd pairs at 4.03 Å and half at 6.42 Å", "energy_meV_per_magnetic_atom": -117}, {"order": "spins opposed in all of the Pd–Pd pairs at 4.03 Å and all at 6.42 Å", "energy_meV_per_magnetic_atom": -117}, {"order": "spins opposed in half of the Pd–Pd pairs at 4.03 Å and half at 6.42 Å", "energy_meV_per_magnetic_atom": -57}, {"order": "parallel spins (0.3 μB on Pd)", "energy_meV_per_magnetic_atom": 0}]}, "ground_state": {"method": "r²SCAN", "program": "dft", "energy_above_hull_meV_per_atom": 37}, "notes_on_the_results": {"notes": ["By their coarse meshes of k-points, the list's energies can be several meV off.", "The runs in the list of orders had another structure, spin state or filling of the orbitals than the ground state, so their energies don't measure the coupling of its spins.", "Spins are opposed in all of the Pd–Pd pairs at 4.00 Å. The spins form alternating (010) layers, 4.0 Å apart.", "This is the lowest state found from nine collinear starts. The list's distances and energies, per Pd, are from rougher runs with fewer k-points, on the structure to which parallel spins first relaxed. With the two compared states relaxed and with the full k-points, this state lies 80 meV per Pd below parallel spins. The list leaves out further states, from +22 up. In the list, the state at 0 is a metal.", "Parallel spins gain 47 meV per Pd when they are relaxed from the opposed order's symmetrised structure, with the net moment held at 2 μB in the primitive cell, instead of the 0.3 that they had reached freely. That shifts atoms by up to 0.22 Å, and the gain includes any tilts or other moves that come with it. The comparison of the orders is with that state.", "Without a U, the gap in r²SCAN of a compound with moments on an open d shell can be several times too narrow."]}}